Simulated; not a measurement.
{"formula": "GeNb2O6", "space_group": "Cc", "property": "point defect", "of": {"defect": "Er on Ge's site"}, "method": {"name": "r²SCAN supercell at one k-point, searched from several starting structures in PBEsol, corrected for its size, and set against HSE06's band edges, with the 4f electrons of Er held in the core, as many as Er³⁺ has", "program": "VASP 6.6.1, with our DFT code for the band edges and the permittivity, and pydefect 0.10.1 for the correction", "known_error": "This sort of defect wasn't checked systematically, but donors' levels deeper than 0.1 eV were 0.4 eV from measured ones on average, and anion vacancies' 0.6 eV; any level at which the 4f shell of Er gains or loses an electron is missing, and so is any charge that needs one; formation energies were 0.5 eV off for Schottky and Frenkel pairs, nearly all in halides, and a like calculation of neutral oxygen vacancies was 0.8 eV off."}, "notes": ["Charges from +1 to −1 were calculated, in a supercell of 72 atoms whose images lie 10.4 Å apart. There, at one mean-value k-point, away from Γ, VASP relaxed eight defect structures with PBEsol, and then, with r²SCAN, the best at each charge that the defect held. A relaxation stops, often at its first step in the second functional, once it is predicted to gain under 4 meV more in the first or 8 meV in the second, and that gain is counted. One that runs out of steps may have up to 50 meV left. The size correction (after Kumagai and Oba) uses a static permittivity of 20 to 47 by axis.", "Only the nearest neighbours are listed, so longer bonds may be left out. In such a compound of Nb, HSE06's gap may be too wide as well as too narrow, and the levels' depths err with it. The edges' error also passes into the formation energies of charged states, and of those with a shallow or localised carrier.", "The remaining notes are on the crystal's structure and ground state.", "The gap in r²SCAN is typically 20 to 30% too narrow, by our tests."], "caution": "Some of these results are doubtful; see the notes after them.", "values": {"host_band_gap_eV": 2.69, "stable_charges": [1], "further_charges_may_be_stable": true, "transition_levels": [], "formation_energy_with_fermi_level_at_valence_band_top_eV": {"+1": -0.78}, "formation_energy_with_fermi_level_in_mid_gap_eV": 0.56, "growth_for_these_energies": {"favours_the_defect": "most", "chemical_potentials_from_elements_at_0_K_eV": {"Er": -6.79, "Ge": 0.0}, "in_equilibrium_with": ["the phases into which the crystal would decompose, in its place", "elemental Ge", "solid GeO₂ from the Materials Project", "solid Nb₂O₅ from the Materials Project", "solid ErNbO₄ from the Materials Project"]}}, "structure": {"cell": {"a": 16.862, "b": 4.876, "c": 5.574, "beta": 89.99}, "sites": [["Ge", "4a", 0, 0.1895, 0], ["Nb", "4a", 0.1627, 0.2457, 0.3805], ["Nb", "4a", 0.3255, 0.2567, 0.0232], ["O", "4a", 0.0599, 0.077, 0.2946], ["O", "4a", 0.1321, 0.4588, 0.6309], ["O", "4a", 0.2083, 0.0612, 0.0457], ["O", "4a", 0.2713, 0.4371, 0.3423], ["O", "4a", 0.3483, 0.0415, 0.7598], ["O", "4a", 0.4213, 0.4253, 0.0756]], "relaxed_in": "r²SCAN", "starting_structure": "a guess, made by putting other elements into another crystal's structure, and relaxing or resizing it with learned potentials"}, "ground_state": {"method": "r²SCAN", "program": "our DFT code", "energy_above_hull_meV_per_atom": 17, "magnetic_order": "none"}, "notes_on_the_results": {"notes": ["Aligned by the mean electrostatic potential, HSE06's valence-band top lies 0.31 eV below r²SCAN's, and its conduction-band bottom 0.35 eV above r²SCAN's, whose gap is 2.03 eV with the supercell's settings. Unless it is said below, a deep level stays put while those edges move, so its depth changes by that edge's shift.", "It isn't known whether the defect can turn negative.", "At a charge of +1, it has 5 O at 2.14 to 2.49 Å, where Ge had 3 O at 1.90 to 2.00 Å, and lies 0.3 Å off the site. At a charge of 0 the defect has the localised electron. 64% of its orbital is on one Nb, with 8% on another Nb nearby. The first Nb's 6 bonds to O, of 1.84 to 2.18 Å, lengthen by between 0.00 and 0.13 Å.", "These energies put the crystal 17 meV per atom above its competing phases of other formulas, which is within the functional's error, so it is taken as level with them, which narrows the chemical potentials' range or fixes them.", "The following capture's numbers are only for information, and aren't settled, since the energy of one of its two charges isn't. At a charge of 0 the defect can capture a hole from the valence-band top, which frees 2.41 eV. The atoms then move, by 1.5 amu^½ Å in mass-weighted distance, and give 0.59 eV to phonons, so the emission peaks at 1.82 eV. Of that relaxation, 0.25 eV is the correction for the cell's size, mostly for the ions' polarisation beyond it. The motion and its forces are only those within the cell. By the forces that set off that motion, the phonons' mean energy is 79 meV, and so the Huang–Rhys factor is 7.5. That makes the band 0.51 eV wide at half its height in the cold, and 0.53 eV at 300 K. The two states' parabolas cross 1.4 eV up, which is the classical barrier to capture without light. Any error in HSE06's gap passes into these energies.", "The 4f electrons of Er are held in the core, so any band edge, level or trapping that they would bring is left out. At a charge of −1 the extra electrons spread widely from each of the search's usual starting structures that settled in PBEsol, whose conduction band lies too low. So three distorted starting structures were relaxed again at a k-point where that band lies 0.09 eV higher. None gave a settled structure with those electrons localised in the gap. A DX centre isn't ruled out.", "An electron traps itself beside it by 0.28 eV, and in the perfect crystal by 0.19 eV, so the defect hardly binds it, and the energy and levels at a charge of 0 aren't counted.", "These numbers aren't settled, and are only for information. With the Fermi level at the valence-band top, the formation energy came out at 1.63 eV at a charge of 0. A localised carrier's energy is from an orbital of the distorted cell without it, and moves with its band edge from r²SCAN to HSE06. Counted from the valence-band top, the runs put the level (+1/0) at 2.41 eV.", "O₂ is taken as no richer than at 1000 K and 1 bar, and all else is at 0 K. With the Fermi level less than 0.78 eV above the valence-band top its energy is below zero, so it would form until it had pushed the Fermi level back. The supercell's shape and volume were held, and the strain around this Er reaches its images, so the formation energies may be too high or too low."]}, "run_times": {"this_property": ["Our DFT code, r²SCAN single point (18 atoms, 36 k-points): 14 s on 4 vCPUs (Intel Xeon).", "Our DFT code, HSE06 single point with band energies (18 atoms, 36 k-points, bands at 2 k-points): 46 s on 16 vCPUs (AMD EPYC).", "Our DFT code, r²SCAN single point with band energies (18 atoms, 100 k-points, bands at 4 k-points): 39 s on 4 vCPUs (Intel Xeon).", "Our DFT code, r²SCAN DFPT Γ-point phonons, permittivity and Born charges with their ground state (18 atoms, 72 k-points, further k-points of its own for the field's response): 89 s on 16 vCPUs (AMD EPYC).", "pydefect, finite-size charge corrections, 14 runs: 1 to 3 s each on 4 vCPUs (AMD EPYC), summing to 26 s.", "Its runs, timed or not, include those on the perfect crystal, and any on an element, but not those behind its hull of competing phases."]}}